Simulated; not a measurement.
{"formula": "CsNpSe2", "space_group": "P6_3/mmc", "property": "Mössbauer parameters", "of": {"nucleus": "237Np"}, "method": {"name": "r²SCAN+rVV10", "program": "dft", "known_error": "In our tests its isomer shifts missed 6 measured ones by 6 mm/s on average, of a range of 92."}, "notes": ["The parameters are for atoms at rest. They are calculated with harder PAW data than usual. Velocities are for the γ ray of 59.54 keV. The coupling is eQVzz, for the ground level's tabulated quadrupole moment Q of +3886 mb (Stone, IAEA, INDC(NDS)-0833, 2021).", "The isomer shift is against NpAl₂, from the density at the nucleus by a straight line that is fitted to the measured shifts of 6 sites. So few sites, of which only one is in a metal, make the known error itself unsure. The one of Np(VI) was missed by 16 mm/s when it was left out of the fit. We haven't compared this nucleus's calculated couplings with measured ones.", "Spin–orbit coupling is left out, which can move the gradients at and beside Np. In our tests it moved some heavy elements' by next to nothing, and Bi's in Bi₂Se₃ by over half.", "The gradients are those of the magnetic state, whose order, uneven filling of the orbitals or slight distortion can give a site a gradient or an asymmetry that the structure's symmetry forbids.", "The remaining notes are on the crystal's structure and ground state.", "A partly filled 5f shell has several states in r²SCAN, and a calculation can end in one that is up to 0.1 eV per atom above the lowest, with another gap and another ranking of the magnetic orders.", "The ground state's moments on neptunium are the spins alone, without the orbital moments that spin–orbit coupling brings. The real moments on neptunium, and their order, may be quite different, or they may vanish.", "r²SCAN puts the filled 5f levels of neptunium too high and the empty ones too low, so the real gap may be much wider than r²SCAN's.", "The ground state's two gaps alone don't show whether spin–orbit coupling has inverted the bands.", "With spin–orbit coupling a gap in r²SCAN+rVV10 is usually too narrow, unless the bands are inverted, so it needn't be nearer the real one than the gap without.", "r²SCAN+rVV10 can choose the wrong magnetic order, or give one to a crystal that really has none."], "caution": "The crystal's structure or ground state is in some doubt; see the notes after the results.", "structure": {"cell": {"a": 4.336, "c": 16.654}, "sites": [["Cs", "2c", "1/3", "2/3", 0.25], ["Np", "2a", 0, 0, 0], ["Se", "4f", "1/3", "2/3", 0.5956]], "relaxed_in": "r²SCAN+rVV10", "starting_structure": "a calculated one from the Alexandria database"}, "values": {"sites": {"Np": {"isomer_shift_mm_per_s": 25, "quadrupole_coupling_mm_per_s": null}}}, "ground_state": {"method": "r²SCAN+rVV10", "program": "dft", "energy_above_hull_meV_per_atom": 0, "magnetic_order": "ferromagnetic", "kind_of_order_is_decided_in_this_method": false}, "notes_on_the_results": {"notes": ["At Np the calculation gives a quadrupole coupling eQVzz of +18.35 mm/s, from Vzz = +9.38 along c and η = 0.50, with Vzz in 10²¹ V/m².", "No quadrupole coupling is given as a value, since the f shell may be partly filled, and this calculation can't be relied on for which of its orbitals are filled.", "No hyperfine field is given, since at Np it usually comes mostly from the 5f electrons' orbital moment, which needs spin–orbit coupling.", "The remaining notes are on the crystal's structure and ground state.", "The magnetic order is undecided, since the lowest states are too close to rank with confidence.", "The gap depends on the order: in r²SCAN+rVV10 and on the same k-points, another state, with opposed spins and no net moment, has a gap that is 0.16 eV wider.", "A distortion to a lower symmetry shifts atoms by up to 0.01 Å, which is averaged out in the structure that is given."]}, "run_times": {"this_property": ["r²SCAN+rVV10 single point with electric field gradients (8 atoms, 160 k-points, spin-polarised, 800 eV cutoff): 1.8 min on 16 vCPUs (AMD EPYC)."]}}